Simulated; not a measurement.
{"formula": "LaZn7Al5", "space_group": "Imm2", "property": "electric field gradients and quadrupole couplings", "method": {"name": "r²SCAN", "program": "dft", "known_error": "In our tests on 74 crystals, 83 quadrupole couplings of various elements lay typically 10% from the measured ones, and within 25% four times in five, though small ones can be far off."}, "notes": ["The gradients are for atoms at rest. Vzz is the tensor's principal value of largest size. A coupling is the size of eQVzz/h, for the isotope's tabulated quadrupole moment Q (Stone, IAEA, INDC(NDS)-0833, 2021). A site's number counts its element's sites in the structure's order."], "caution": "Some of these results are doubtful; see the notes after them.", "values": {"sites": {"La": {"Vzz_1e21_V_per_m2": 3.47, "asymmetry": 0.56, "isotope": "139La", "quadrupole_coupling_size_MHz": 17.3, "highest_NQR_line_MHz": 3.58}, "Zn1": {"Vzz_1e21_V_per_m2": 4.27, "asymmetry": 0.49, "isotope": "67Zn", "quadrupole_coupling_size_MHz": 12.6, "highest_NQR_line_MHz": 3.62}, "Zn2": {"Vzz_1e21_V_per_m2": 4.64, "asymmetry": 0.36, "isotope": "67Zn", "quadrupole_coupling_size_MHz": 13.7, "highest_NQR_line_MHz": 4.0}, "Zn3": {"Vzz_1e21_V_per_m2": 2.27, "asymmetry": 0.34, "isotope": "67Zn", "quadrupole_coupling_size_MHz": 6.68, "highest_NQR_line_MHz": 1.96}, "Zn4": {"Vzz_1e21_V_per_m2": 1.63, "asymmetry": 0.82, "isotope": "67Zn", "quadrupole_coupling_size_MHz": 4.82, "highest_NQR_line_MHz": 1.31}, "Zn5": {"Vzz_1e21_V_per_m2": 4.86, "asymmetry": 0.32, "isotope": "67Zn", "quadrupole_coupling_size_MHz": 14.3, "highest_NQR_line_MHz": 4.22}, "Al1": {"Vzz_1e21_V_per_m2": 0.91, "asymmetry": 0.25, "Vzz_axis": "along c", "isotope": "27Al", "quadrupole_coupling_size_MHz": 3.21, "highest_NQR_line_MHz": 0.952}, "Al2": {"Vzz_1e21_V_per_m2": -0.9, "asymmetry": 0.15, "Vzz_axis": "at 40° to its shortest bond (to Zn)", "isotope": "27Al", "quadrupole_coupling_size_MHz": 3.17, "highest_NQR_line_MHz": 0.947}}}, "structure": {"cell": {"a": 5.575, "b": 8.909, "c": 8.814}, "sites": [["La", "2a", 0, 0, 0], ["Zn", "2a", 0, 0, 0.3532], ["Zn", "2a", 0, 0, 0.6401], ["Zn", "2b", 0, 0.5, 0.2815], ["Zn", "4d", 0, 0.2791, 0.4979], ["Zn", "4d", 0, 0.3572, 0.9954], ["Al", "2b", 0, 0.5, 0.7211], ["Al", "8e", 0.2479, 0.2548, 0.2464]], "relaxed_in": "r²SCAN", "starting_structure": "a calculated one from the Alexandria database"}, "ground_state": {"method": "r²SCAN", "program": "dft", "energy_above_hull_meV_per_atom": 66, "magnetic_order": "none"}, "notes_on_the_results": {"notes": ["At Al1, a coarser mesh of k-points changes the gradient by 7%.", "By Löwdin's projections, Al1's p orbital along the axis of Vzz holds 1.01 electrons, and the two across it 0.83 each on average; Al2's p orbital along the axis of Vzz holds 0.98 electrons, and the two across it 0.94 each on average. These counts move charge from anions to cations, so they compare only between sites with like neighbours, and to about 0.03 electron. In our tests an imbalance of under 0.2 electron followed the gradient poorly.", "At La, Zn1, Zn2, Zn3, Zn4 and Zn5, a coarser mesh of k-points may change the gradient by up to a quarter, or by 0.04 × 10²¹ V/m² where it is small.", "Where the asymmetry is near 1, Vzz's sign and axis say little."]}, "run_times": {"this_property": ["r²SCAN single point with electric field gradients, 2 runs (13 atoms): 14 s (384 k-points) and 23 s (864 k-points) on 16 vCPUs (AMD EPYC).", "r²SCAN single point (13 atoms, 384 k-points): 18 s on 16 vCPUs (AMD EPYC).", "Together these used 15 vCPU-minutes."]}}